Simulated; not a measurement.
{"formula": "SrBiCuSe3", "space_group": "P2_1/m", "property": "orbital make-up of the electronic states", "method": {"name": "r²SCAN+rVV10, with Löwdin's projections of the states", "program": "our DFT code", "known_error": "In our tests on 61 crystals, our DFT code and VASP agreed within 0.05 eV on a centre and 1 point on a share nine times in ten, but another choice of orbitals often changes a share by 10 to 60% of itself, and typically moves a centre by 0.1 eV, or by 0.3 for an early metal's d and 0.7 for a metal's p."}, "notes": ["Our DFT code projects the states on free atoms' orbitals, made orthogonal by Löwdin's method, and our own script averages over energy, so counts and shares are approximate.", "A shell's centre is the mean energy of the middle 80% of its filled states, over all its element's atoms, and its marks are the means around their 10% and 90% points. Its count includes its share of the bonds, so a formally empty shell has one too.", "Energies are from the valence-band top, and states are counted down to −12 eV, or −17 for Bi 6s, Bi 6p and Se 4p. A shell may have gaps between its marks, so its centre is a mean and needn't be a level. Weight in a distant band can pull a mark far out, and the centre too.", "The shares of the highest filled and the lowest empty state are means over any states that are degenerate with them. Those within 0.3 eV can differ, since a flatter band nearby can outweigh that state.", "The rest of the states lies in shells that aren't named, such as most elements' outer s, or in no orbital, as between the atoms. Most metals' empty p shells aren't projected on, so their neighbours' counts and shares take in part of that weight.", "The empty d shell of Sr is projected on for the shares, and not for the counts.", "The d shell of Sr is wide enough to take in part of the neighbours' states, so its weight in the filled states can be too high.", "These states are calculated without spin–orbit coupling, which would split Bi 6p and Se 4p, and could mix or swap the make-up of the band edges.", "The remaining notes are on the crystal's structure and ground state.", "The ground state's two gaps alone don't show whether spin–orbit coupling has inverted the bands.", "r²SCAN+rVV10 puts Cu's and Ag's filled d levels too high, so such a compound's gap is typically 0.6 to 1.1 eV too narrow, and can close.", "With spin–orbit coupling a gap in r²SCAN+rVV10 is usually too narrow, unless the bands are inverted, so it needn't be nearer the real one than the gap without."], "structure": {"cell": {"a": 8.704, "b": 4.108, "c": 8.971, "beta": 102.7}, "sites": [["Sr", "2e", 0.1774, 0.25, 0.2408], ["Bi", "2e", 0.6671, 0.25, 0.1624], ["Cu", "2e", 0.0724, 0.25, 0.5751], ["Se", "2e", 0.1025, 0.25, 0.8668], ["Se", "2e", 0.5707, 0.25, 0.8261], ["Se", "2e", 0.7842, 0.25, 0.4894]], "relaxed_in": "r²SCAN+rVV10", "starting_structure": "a calculated one from the Alexandria database"}, "values": {"filled_shells": {"Bi 6s": {"electrons_per_atom": 2.0, "centre_eV": -10.93, "lower_mark_eV": -14.3, "upper_mark_eV": -3.8}, "Bi 6p": {"electrons_per_atom": 2.2, "centre_eV": null, "lower_mark_eV": null, "upper_mark_eV": -2.8}, "Cu 3d": {"electrons_per_atom": 9.8, "centre_eV": -1.97, "lower_mark_eV": -3.5, "upper_mark_eV": -0.8}, "Se 4p": {"electrons_per_atom": 4.9, "centre_eV": -3.11, "lower_mark_eV": -5.1, "upper_mark_eV": -1.1}}, "shares_within_0.3_eV_of_the_valence_band_top_percent": {"Se 4p": 48, "Cu 3d": 46, "Sr 4d": 4, "the rest": 2}, "shares_within_0.3_eV_of_the_conduction_band_bottom_percent": {"Bi 6p": 57, "Se 4p": 14, "Sr 4d": 4, "Cu 3d": 1, "the rest": 24}, "shares_of_the_highest_filled_state_percent": {"Se 4p": 51, "Cu 3d": 45, "Sr 4d": 3, "the rest": 1}, "shares_of_the_lowest_empty_state_percent": {"Bi 6p": 60, "Se 4p": 9, "Sr 4d": 3, "the rest": 28}}, "ground_state": {"method": "r²SCAN+rVV10", "program": "our DFT code", "energy_above_hull_meV_per_atom": 25, "magnetic_order": "none"}, "notes_on_the_results": {"notes": ["Part of Bi 6p lies far down, among the s bands, which pull its lower mark down to −12.0 eV, and can pull its centre too, which comes out at −5.03 eV, so neither is given as a value."]}, "run_times": {"this_property": ["Our DFT code, r²SCAN+rVV10 single point with density of states, 2 runs (12 atoms, 112 k-points, 686-point k-mesh for the density of states): 41 to 51 s each on 16 vCPUs (AMD EPYC).", "Of these, the runs added for the analysis of the shells (methods run: r²SCAN+rVV10) used 14 vCPU-minutes.", "Of these, the runs added for the analysis of the band edges (methods run: r²SCAN+rVV10) used 11 vCPU-minutes.", "A calculation may also rest on runs that weren't added for it."]}}